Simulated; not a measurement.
{"formula": "Y4NiPd", "space_group": "C2/c", "property": "plasma frequency and Fermi velocity", "method": {"name": "r²SCAN", "program": "The DFT code and BoltzTraP2 26.3.1", "known_error": "In our tests on 28 metals, its plasma frequencies missed the measured ones by 13% in the median and were mostly too high, most of all in the magnets Fe and FeSn, at 1.7 and 2.6 times the measured."}, "notes": ["BoltzTraP2 interpolated the bands from 3943 irreducible k-points. The sums over the Fermi surface are at 300 K, without spin–orbit coupling. The plasma frequency is Drude's, unscreened. All electrons are taken to have one mean free path λ, which isn't calculated. Correlations that make electrons heavier are left out."], "structure": {"cell": {"a": 8.877, "b": 13.378, "c": 6.302, "beta": 124.93}, "sites": [["Y", "8f", 0.1288, 0.1806, 0.1043], ["Y", "8f", 0.21, 0.4388, 0.2802], ["Ni", "4e", 0, 0.9983, 0.25], ["Pd", "4e", 0, 0.6354, 0.25]], "relaxed_in": "r²SCAN", "starting_structure": "a calculated one from the Alexandria database"}, "values": {"plasma_frequency_eV": 2.15, "rms_fermi_velocity_1e5_m_per_s": 2.08, "resistivity_times_mean_free_path_1e-16_ohm_m2": 24.2, "lowest_plasma_frequency_eV": 1.87, "highest_plasma_frequency_eV": 2.45, "resistivity_times_mean_free_path_along_best_axis_1e-16_ohm_m2": 18.6, "resistivity_times_mean_free_path_along_worst_axis_1e-16_ohm_m2": 32.6}, "ground_state": {"method": "r²SCAN", "program": "dft", "energy_above_hull_meV_per_atom": 75, "magnetic_order": "none"}, "notes_on_the_results": {"notes": ["The plasma frequency is 2.45 eV at 6° from a, 2.10 at 6° from the normal to the ab plane and 1.87 along b, with a root mean square of 2.15. On their own k-mesh, these sums have 1.05 states per eV and atom at the Fermi level.", "The resistivity times λ is 18.6 × 10⁻¹⁶ Ω m² along a, 25.4 normal to the ab plane and 32.6 along b, with a harmonic mean of 24.2."]}, "run_times": {"this_property": ["r²SCAN single point with band energies, 13 runs (12 atoms, 175 k-points): from 15 s (bands at 77 k-points) to 2.1 min (bands at 985 k-points) on 16 vCPUs, summing to 13 min.", "BoltzTraP2, band interpolation and Boltzmann transport, 4 runs (12 atoms, 10 bands): from 3 s (77 irreducible k-points) to 11 s (1,506 irreducible k-points) on 4 vCPUs (AMD EPYC), summing to 21 s.", "BoltzTraP2, band interpolation and Boltzmann transport (12 atoms, 10 bands, 3,943 irreducible k-points): 41 s on 32 vCPUs (AMD EPYC).", "Together these used 3.8 vCPU-hours."]}}